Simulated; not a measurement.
{"material": "amorphous SiO₂/largely crystalline HfO₂ with an oxide layer of 50% Gd and 50% Nb", "family": "dipole layers between amorphous silica and largely crystalline hafnia", "design": {"dopant": "Nb", "codopant": "Gd", "share": 50}, "added_cations_1e14_per_cm2": {"Gd": 3.63, "Nb": 3.63}, "method": "Learned potentials made this structure. NEP89 quenched the two films, and PET-MAD relaxed them, and then, with every mass set to 25 u, melted the middle of the stack at 5000 K, held it at 3200 K for 4.5 ps, cooled it to 1400 K in 9 ps and then to 100 K, and relaxed it. r²SCAN in VASP at 420 eV (PAW, Γ point, dipole correction) then relaxed it for up to 12 steps, towards 0.12 eV/Å. Atoms tagged 0 stayed where the potentials put them, and those tagged 2 moved as one body. A threshold shift is the vacuum step of a blank, which is the same stack with a layer of HfO₂, less this stack's. The learned potential is poor for open 4f shells, so it melted Y in place of Gd, and only the DFT relaxation tells the two apart. There Gd is trivalent, with its 4f electrons held in the core, so their levels are left out of the gap. Our DFT code has no PAW file of Eu, Gd or Yb with 4f in the core, so VASP calculated these cells. The undoped ones are our DFT code's.", "check_against_measurements": "This method missed its check: for six elements, differences between mean shifts were 0.32 V off, where 0.25 was allowed and predicting no change gives 0.44. That supports a large change's direction, and not its size. The other quantities are unchecked. Measured with Gd alone, in other stacks: about −0.35 V from a cap of unknown dose, though +0.11 V without the gate's silicon overlayer (Caraveo-Frescas et al., Applied Physics Letters, 2012). No measured shift was compared for Nb.", "limits": "There is no silicon channel, gate metal or fixed charge, and the layer was put at the interface by hand. The potentials have no explicit long-range electrostatics. PET-MAD's energies favour large dipoles more than r²SCAN's do, so it probably exaggerates differences between layers. The slab's free faces can set its gap. The melt's height is fixed by an assumed volume for each oxide, which the added thickness mostly repeats.", "note": "This is one small glass. Its step scatters from glass to glass by 0.6 to 1.2 V, depending on the layer, so only the mean of many is a prediction. A state's shares are of its weight inside VASP's PAW spheres, and another division would give other shares.", "zero_of_the_shifts": "The blank only adds HfO₂ to HfO₂, which should shift nothing, yet its vacuum step lies 0.26 ± 0.05 V from that of the stack with no layer, for an unknown cause. So the zero of these shifts is unsure by about that much, and those from the blank were mostly more negative than the measured ones. This layer's mean shift is negative from the blank and positive from the stack with no layer, so the calculation doesn't show which way it moves a threshold.", "threshold_shift_of_all_cells_V": {"mean": -0.213, "standard_error": 0.074, "cells": 127, "mean_from_the_stack_with_no_layer": 0.05}, "r2SCAN": {"vacuum_step_hafnia_less_silica_eV": -1.819, "slab_gap_eV": 3.259, "highest_filled_state_shares": {"Si": 0.0, "O": 0.9, "Hf": 0.09, "Nb": 0.01, "Gd": 0.01}, "lowest_empty_state_shares": {"Si": 0.0, "O": 0.16, "Hf": 0.01, "Nb": 0.8, "Gd": 0.03}, "threshold_shift_V": -0.156, "largest_force_left_eV_per_angstrom": 0.183, "dopants": {"Gd": {"effective_coordination_number": 5.51, "oxygen_bond_angstrom": 2.306, "share_of_its_oxygens_on_Si": 0.55, "share_of_its_oxygens_on_Hf": 0.41}, "Nb": {"effective_coordination_number": 5.06, "oxygen_bond_angstrom": 1.963, "share_of_its_oxygens_on_Si": 0.42, "share_of_its_oxygens_on_Hf": 0.47}}, "Si_O_Si_bridges": 40, "oxygens_on_one_Si": 16, "O_O_bonds": 0}, "structure_from_the_learned_potentials": {"cell_angstrom": [10.5, 10.5, 30.0], "elements": "Si Si O O O Si O Si Si O O Si O O Si O O O O O O Si O O Si Si Si Si O O O Si O O O O Si O Si O O O O O Si O O O Si O O Si O Si O O Si O O O Si O Si O O O O O Si O Si O O O O Hf O Hf O Hf O O Hf O Hf Hf O O Hf O O O Hf O Hf O Hf O O O Hf O Hf O Hf Hf O Hf O O O O O O O O O O O O Hf O O O O Hf Hf O O Hf O O O Hf Hf Hf O Hf O O Hf O O O Nb O Gd Gd O O O O Gd O O O O Nb Nb O Gd O O Nb O O O O", "tags": "011011000100011110110110101111011001110111111100100100111010000011000100212111112222122221121212211111221112212111212121221212121222212221112211111111111111111111111111", "positions_angstrom": [[5.265, 9.789, 6.488], [7.4, 5.866, 9.492], [7.984, 9.735, 14.369], [4.364, 3.748, 6.892], [8.29, 2.748, 9.576], [10.101, 8.774, 11.327], [2.082, 4.79, 7.543], [4.171, 7.804, 8.501], [0.012, 1.104, 7.214], [10.228, 0.532, 14.632], [4.382, 6.175, 8.22], [0.307, 8.926, 6.223], [2.952, 1.602, 7.698], [9.523, 3.379, 14.335], [2.706, 9.316, 10.773], [5.8, 2.304, 13.75], [5.258, 9.433, 16.818], [5.263, 8.869, 7.865], [8.104, 1.355, 12.854], [3.352, 9.535, 12.238], [6.665, 4.502, 9.013], [4.538, 6.73, 14.048], [1.803, 2.92, 9.445], [0.81, 10.486, 6.326], [8.408, 3.367, 15.509], [8.231, 9.89, 6.46], [9.002, 0.151, 13.53], [4.228, 0.033, 16.173], [5.84, 6.994, 17.88], [9.784, 10.078, 12.212], [0.596, 0.721, 8.713], [6.531, 1.587, 12.511], [9.205, 7.593, 12.096], [3.448, 6.298, 5.852], [4.139, 8.991, 5.562], [5.251, 8.225, 13.51], [4.65, 9.735, 13.154], [5.779, 0.11, 12.374], [2.056, 1.378, 9.031], [5.252, 5.786, 12.996], [9.351, 8.585, 9.932], [10.299, 5.503, 13.05], [6.504, 6.936, 10.25], [4.197, 10.366, 14.554], [9.321, 3.901, 10.181], [6.334, 2.523, 11.192], [1.498, 8.148, 5.432], [10.365, 4.466, 9.019], [10.44, 3.883, 13.037], [6.758, 9.815, 5.801], [2.825, 8.132, 7.643], [6.628, 2.988, 9.65], [8.307, 6.558, 8.312], [2.994, 7.885, 6.035], [3.708, 8.266, 10.003], [2.708, 0.295, 10.058], [9.573, 6.854, 13.516], [8.932, 0.849, 6.851], [1.204, 8.708, 11.034], [9.318, 9.075, 5.534], [3.603, 5.219, 7.112], [0.397, 2.699, 7.104], [4.455, 2.186, 7.499], [5.073, 0.924, 6.662], [8.173, 6.65, 14.264], [8.447, 5.228, 10.618], [5.297, 2.321, 8.898], [10.45, 8.149, 7.641], [1.056, 3.74, 8.213], [0.763, 5.801, 15.7], [9.045, 8.014, 8.471], [8.076, 9.159, 7.893], [2.165, 5.83, 24.508], [0.832, 8.856, 16.437], [9.161, 5.83, 24.505], [9.351, 8.869, 18.648], [8.936, 7.429, 20.177], [3.752, 6.393, 20.624], [7.446, 5.06, 18.822], [7.27, 0.704, 20.381], [9.154, 3.021, 24.564], [2.16, 0.58, 24.514], [0.412, 1.872, 24.142], [0.416, 0.618, 22.559], [9.177, 3.834, 18.913], [9.167, 9.709, 23.045], [9.166, 0.582, 24.516], [0.411, 3.345, 22.756], [3.913, 7.12, 24.141], [5.521, 4.219, 17.181], [5.682, 7.334, 20.522], [5.662, 8.27, 24.568], [7.352, 6.139, 20.504], [5.658, 0.58, 24.501], [2.214, 8.873, 18.163], [7.42, 0.613, 22.558], [2.164, 4.458, 23.037], [9.118, 4.808, 20.853], [2.224, 4.752, 20.856], [2.178, 2.072, 20.7], [5.681, 3.538, 19.241], [3.846, 10.017, 18.953], [9.158, 4.456, 23.039], [7.399, 5.866, 22.558], [0.355, 6.372, 20.397], [3.849, 0.923, 20.422], [2.929, 6.974, 14.056], [5.656, 4.46, 23.041], [2.165, 3.022, 24.565], [0.582, 7.79, 18.858], [2.163, 8.272, 24.566], [0.137, 7.939, 14.079], [2.163, 10.056, 20.941], [5.639, 1.942, 20.59], [7.417, 8.591, 22.756], [0.154, 2.492, 19.367], [5.658, 5.828, 24.519], [7.684, 2.396, 19.243], [3.901, 0.611, 22.553], [4.235, 5.099, 19.167], [5.664, 9.702, 23.037], [5.655, 3.02, 24.565], [2.047, 7.277, 20.928], [3.914, 8.587, 22.748], [7.689, 1.973, 15.872], [3.908, 1.871, 24.134], [2.055, 3.582, 19.247], [3.91, 3.334, 22.74], [5.867, 4.643, 20.953], [7.412, 7.12, 24.142], [0.416, 8.591, 22.746], [0.417, 5.868, 22.553], [7.405, 3.34, 22.746], [0.62, 0.765, 20.433], [0.416, 7.124, 24.136], [2.164, 9.708, 23.039], [3.917, 5.864, 22.557], [5.457, 8.748, 18.96], [5.647, 9.945, 20.848], [3.636, 7.504, 18.866], [7.408, 1.874, 24.137], [9.168, 8.27, 24.568], [2.697, 4.719, 17.355], [0.425, 4.997, 18.928], [5.49, 3.093, 15.469], [3.855, 2.533, 18.958], [7.356, 6.105, 16.532], [6.854, 7.023, 12.344], [9.981, 3.365, 11.56], [5.096, 1.409, 16.419], [7.104, 4.286, 15.091], [5.035, 6.353, 15.56], [1.712, 3.773, 15.515], [2.686, 10.438, 16.654], [8.414, 7.944, 17.239], [0.8, 10.34, 18.608], [8.989, 4.124, 16.852], [0.458, 0.367, 16.386], [1.488, 7.357, 15.288], [9.211, 10.333, 20.627], [7.325, 10.353, 16.328], [2.893, 7.456, 16.678], [3.852, 3.648, 15.075], [4.13, 6.012, 17.385], [1.408, 3.466, 13.442], [0.99, 2.094, 16.695], [9.313, 0.08, 17.231], [7.23, 9.858, 18.798]]}, "structure_after_r2SCAN": {"cell_angstrom": [10.5, 10.5, 30.0], "elements": "Si Si O O O Si O Si Si O O Si O O Si O O O O O O Si O O Si Si Si Si O O O Si O O O O Si O Si O O O O O Si O O O Si O O Si O Si O O Si O O O Si O Si O O O O O Si O Si O O O O Hf O Hf O Hf O O Hf O Hf Hf O O Hf O O O Hf O Hf O Hf O O O Hf O Hf O Hf Hf O Hf O O O O O O O O O O O O Hf O O O O Hf Hf O O Hf O O O Hf Hf Hf O Hf O O Hf O O O Nb O Gd Gd O O O O Gd O O O O Nb Nb O Gd O O Nb O O O O", "tags": "011011000100011110110110101111011001110111111100100100111010000011000100212111112222122221121212211111221112212111212121221212121222212221112211111111111111111111111111", "positions_angstrom": [[5.265, 9.789, 6.488], [7.432, 5.854, 9.521], [8.117, 9.532, 14.038], [4.364, 3.748, 6.892], [8.315, 2.732, 9.508], [10.288, 8.712, 11.225], [2.082, 4.79, 7.543], [4.171, 7.804, 8.501], [0.012, 1.104, 7.214], [10.269, 0.439, 14.59], [4.382, 6.175, 8.22], [0.307, 8.926, 6.223], [2.952, 1.602, 7.698], [9.777, 3.275, 14.262], [2.823, 9.349, 10.755], [6.028, 2.292, 13.711], [5.665, 9.696, 16.758], [5.263, 8.869, 7.865], [8.261, 1.29, 12.74], [3.422, 9.609, 12.243], [6.665, 4.502, 9.013], [4.854, 6.728, 14.021], [1.805, 2.919, 9.443], [0.81, 10.486, 6.326], [8.715, 3.295, 15.477], [8.231, 9.89, 6.46], [9.163, 0.074, 13.374], [4.535, 0.207, 16.126], [6.296, 7.198, 17.829], [10.003, 10.031, 12.1], [0.596, 0.721, 8.713], [6.681, 1.561, 12.441], [9.571, 7.452, 12.009], [3.448, 6.298, 5.852], [4.139, 8.991, 5.562], [5.333, 8.294, 13.483], [4.759, 9.796, 13.116], [5.904, 0.101, 12.285], [2.056, 1.378, 9.031], [5.716, 5.895, 12.989], [9.361, 8.599, 9.93], [10.683, 5.374, 13.056], [6.64, 6.985, 10.312], [4.424, 10.498, 14.512], [9.341, 3.864, 10.16], [6.421, 2.498, 11.151], [1.498, 8.148, 5.432], [10.365, 4.466, 9.019], [10.668, 3.738, 12.945], [6.758, 9.815, 5.801], [2.825, 8.132, 7.643], [6.654, 2.978, 9.609], [8.307, 6.558, 8.312], [2.994, 7.885, 6.035], [3.817, 8.291, 10.01], [2.755, 0.314, 10.039], [9.973, 6.757, 13.442], [8.932, 0.849, 6.851], [1.363, 8.646, 10.903], [9.318, 9.075, 5.534], [3.603, 5.219, 7.112], [0.397, 2.699, 7.104], [4.455, 2.186, 7.499], [5.073, 0.924, 6.662], [8.598, 6.657, 14.256], [8.48, 5.179, 10.618], [5.297, 2.321, 8.898], [10.45, 8.149, 7.641], [1.056, 3.74, 8.213], [0.985, 5.878, 15.796], [9.045, 8.014, 8.471], [8.076, 9.159, 7.893], [2.611, 6.084, 24.414], [1.128, 8.95, 16.369], [9.606, 6.084, 24.41], [9.779, 9.06, 18.604], [9.354, 7.621, 20.098], [4.165, 6.618, 20.543], [7.924, 5.241, 18.732], [7.709, 0.885, 20.3], [9.6, 3.275, 24.47], [2.605, 0.834, 24.42], [0.858, 2.126, 24.048], [0.861, 0.872, 22.464], [9.628, 3.978, 18.839], [9.613, 9.963, 22.95], [9.611, 0.835, 24.421], [0.857, 3.598, 22.661], [4.358, 7.374, 24.046], [5.932, 4.402, 17.142], [6.113, 7.53, 20.448], [6.108, 8.524, 24.473], [7.782, 6.332, 20.412], [6.104, 0.834, 24.406], [2.614, 9.024, 18.125], [7.866, 0.867, 22.464], [2.609, 4.712, 22.942], [9.556, 5.018, 20.781], [2.645, 4.986, 20.784], [2.612, 2.281, 20.602], [6.127, 3.73, 19.178], [4.253, 10.191, 18.905], [9.604, 4.709, 22.944], [7.844, 6.12, 22.464], [0.772, 6.555, 20.309], [4.288, 1.132, 20.335], [3.227, 6.714, 14.107], [6.101, 4.714, 22.946], [2.611, 3.276, 24.47], [0.97, 7.932, 18.762], [2.608, 8.526, 24.472], [0.553, 7.886, 13.922], [2.596, 10.29, 20.87], [6.086, 2.126, 20.48], [7.863, 8.844, 22.661], [0.628, 2.665, 19.231], [6.104, 6.082, 24.424], [8.164, 2.586, 19.244], [4.346, 0.865, 22.458], [4.65, 5.268, 19.141], [6.109, 9.956, 22.943], [6.101, 3.274, 24.47], [2.461, 7.504, 20.791], [4.36, 8.841, 22.653], [7.916, 1.928, 15.803], [4.353, 2.125, 24.04], [2.515, 3.8, 19.183], [4.356, 3.588, 22.645], [6.34, 4.844, 20.868], [7.858, 7.374, 24.048], [0.861, 8.844, 22.651], [0.863, 6.122, 22.459], [7.851, 3.594, 22.651], [1.058, 0.974, 20.343], [0.861, 7.378, 24.042], [2.61, 9.962, 22.944], [4.363, 6.118, 22.462], [5.877, 8.939, 18.91], [6.068, 10.163, 20.781], [4.077, 7.692, 18.779], [7.854, 2.128, 24.042], [9.614, 8.524, 24.473], [3.105, 4.861, 17.283], [0.848, 5.171, 18.86], [5.787, 3.236, 15.371], [4.303, 2.741, 18.916], [7.782, 6.179, 16.474], [7.187, 7.339, 12.371], [10.056, 3.31, 11.502], [5.109, 1.709, 16.367], [7.477, 4.302, 15.052], [5.478, 6.518, 15.525], [2.098, 3.93, 15.27], [3.009, 10.485, 16.635], [8.826, 8.201, 17.12], [1.176, 10.46, 18.562], [9.363, 4.035, 16.801], [0.778, 0.454, 16.279], [1.794, 7.393, 15.294], [9.652, 10.534, 20.572], [7.826, 10.171, 16.172], [3.28, 7.639, 16.614], [4.247, 4.042, 14.867], [4.546, 6.174, 17.322], [1.631, 3.229, 13.277], [1.406, 2.181, 16.409], [9.677, 0.296, 17.264], [7.659, 9.989, 18.771]]}, "run_times": ["melt and quench of 2 cells with the learned potential PET-MAD, 64 runs (168 atoms): 2,176 to 6,065 s each on 4 vCPUs (AMD EPYC, Intel Xeon).", "r²SCAN relaxation in VASP, 128 runs (168 atoms): 936 to 8,833 s each on 16 vCPUs (AMD EPYC, Intel Xeon).", "HSE06 single point in VASP, 4 runs (168 atoms): 1,689 to 2,091 s each on 16 vCPUs (AMD EPYC)."]}